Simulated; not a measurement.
{"property": "XPS core-level shifts at a defect", "host": "crystalline InGaZnO₄, with Ga and Zn ordered in rows", "formula": "InGaZnO4", "space_group": "P2/m", "defect": "Al on a site of Zn", "symbol": "Al_Zn(+1)", "charge": 1, "series": ["Core-level shifts of Al in crystalline InGaZnO₄, with Ga and Zn ordered in rows", "Core-level shifts of the host's atoms around a guest on a site of Zn in crystalline InGaZnO₄, with Ga and Zn ordered in rows"], "method": "Every value is calculated by DFT, and not measured, in the plane-wave PAW program VASP 6.6.1. The cell has 168 sites, on a lattice from r²SCAN in our DFT code, with one mean-value k-point, a cutoff of 410 eV, a finer grid for the density than usual and the PAW files Al_GW, Ga_d_GW, In_d, O and Zn. The start is the lowest state of this charge in an earlier search of many sites, shapes and spins, in r²SCAN and HSE06. Its relaxation is in the meta-GGA r²SCAN, as a closed shell. That state's bonds, charges and core levels are used to choose at most three atoms, within 5.5 Å of the defect. On that structure, r²SCAN, the screened hybrid HSE06 and the GGA PBEsol give each one's binding energy as the difference of two total energies (ΔSCF), without and with a whole core hole. Its electron leaves the cell, the valence electrons relax, and the atoms and the other core electrons are held. The hole has no spin, and there is no spin–orbit coupling. Such an energy holds a constant of the PAW file, so only its shift is given, from a reference in the same supercell. Our own code aligns each cell with the perfect one by its far atoms' core levels, and takes out the potential of a charged defect's images, as Kumagai and Oba's point charges (Phys. Rev. B 89, 195205) in the crystal's calculated static permittivity. Bader charges are from critic2, with the smooth valence density summed in the whole density's basins, so they can differ from all-electron ones. The warm-ups start from neutral atoms' density, which in a charged cell draws a harmless warning from VASP's mixer (BRMIX).", "definitions": "A positive shift is to a higher binding energy. It's that between two peaks of one sample, with one Fermi level, in the limit of few defects. A defect that moves the Fermi level also moves all the peaks together, which isn't counted. A charged defect's own potential is counted, with no screening by free carriers or by a nearby defect of the other sign. The initial-state part is from the Kohn–Sham core level in the ground state, and the screening part is the rest, which is negative where the electrons screen the hole better than at the reference. The final state is the one that an SCF with a closed shell reached, and there are no satellites, widths or intensities. Few atoms lie beside a dilute defect, so a shift doesn't show that its peak could be seen. A small v is a vacancy.", "lab_check": "This method missed its lab check, whose mark was a mean miss of 25%. On 36 shifts of a host's atom with one or two known bonds changed, r²SCAN's mean miss was 0.63 eV, or 56% of the measured shifts' mean size (59% in HSE06 and 52% in PBEsol). Of the 34 that were measured at 0.3 eV or more, it gave 33 the right sign and 1 almost no shift, but it gave the smaller shift of Si–H in silicon the wrong sign. All are lines of O, C, Si, Ge or As, so no metal's line was checked, and none was measured at a lone defect in a bulk crystal. They are of the same bond at a surface, at an interface or in a film, where its strain, screening and charge differ. Our shift was too large in 13 of the 14 where our defect was charged (mostly O–H), and too small in 15 of the 22 where it was neutral. On 6 shifts between two forms of a guest, mostly in heavily doped or implanted samples, r²SCAN's mean miss was 2.55 eV (89%), with every sign right. Most of that miss is from two shifts in SiO₂ between forms of opposite charge, which it made about 2.5 times too large.", "known_error": "In our tests in r²SCAN, a cell about twice as large moved 35 shifts at 16 charged defects by a mean 0.02 eV (1.5% of their mean size) and at most 0.08, and 12 shifts at 6 neutral ones by a mean 0.04 eV (6%) and at most 0.15, at a deep defect in silicon. A cutoff of 600 eV with harder PAW files for the light elements moved 20 shifts by a mean 0.01 eV (0.7%). Like atoms' core levels in the perfect cells differ by up to 0.04 eV, and mostly by under 0.01, so a shift of under 0.1 eV means little. Searching 61 defects again, with three times the random moves, found a lower state at 7 of their 183 stable charges (4%).", "notes": ["In our tests on a few gas molecules, the frozen core of this PAW file for Al put two Al 2p shifts a mean 0.15 eV (12%) off all-electron ΔSCF's in PySCF."], "lines": [{"line": "Al 2p", "atom": "Al1", "which": "the defect's own Al", "neighbours_in_r²SCAN": "5 O at 1.79 to 2.24 Å", "Bader_charge_in_r²SCAN_e": 2.5, "against": "the line of Al_Ga(0) in the same crystal", "shift_eV": {"r²SCAN": 0.59, "HSE06": 0.61, "PBEsol": 0.56}, "agreement_between_methods": "The three methods agree on the sign. They span 0.05 eV, or 9% of their mean size.", "parts_in_r²SCAN_eV": {"initial_state": 0.56, "screening": 0.03}, "alignment_and_images_included_in_r²SCAN_eV": 0.31, "reference_sites_in_r²SCAN": [{"neighbours": "5 O at 1.80 to 2.08 Å", "Bader_charge_e": 2.5}], "shift_in_r²SCAN_in_a_cell_of_336_sites_eV": 0.61}, {"line": "O 1s", "atom": "O4", "which": "the O whose bonds the defect changes most, or one of several such, which is on or near a site of its own, 1.8 Å from the nearest part of the defect", "neighbours_in_r²SCAN": "1 Al at 1.83 Å and 2 Ga at 1.96 to 1.97 Å", "Bader_charge_in_r²SCAN_e": -1.44, "against": "the line of O on the same kind of site in the perfect crystal", "shift_eV": {"r²SCAN": 0.77, "HSE06": 0.79, "PBEsol": 0.7}, "shift_from_the_mean_line_of_all_its_sites_eV": {"r²SCAN": 1.03, "HSE06": 1.06, "PBEsol": 0.96}, "agreement_between_methods": "The three methods agree on the sign. They span 0.09 eV, or 12% of their mean size.", "parts_in_r²SCAN_eV": {"initial_state": 0.59, "screening": 0.18}, "alignment_and_images_included_in_r²SCAN_eV": 0.3, "reference_sites_in_r²SCAN": [{"share": 0.25, "neighbours": "2 Ga at 1.88 to 2.15 Å and 2 Zn at 1.97 to 1.98 Å", "Bader_charge_e": -1.3, "shift_from_the_mean_eV": 0.07}, {"is_this_atom's": true, "share": 0.25, "neighbours": "2 Ga at 1.89 to 1.90 Å and 2 Zn at 1.99 to 2.34 Å", "Bader_charge_e": -1.3, "shift_from_the_mean_eV": 0.27}, {"share": 0.25, "neighbours": "1 Zn at 1.98 Å and 3 In at 2.15 to 2.17 Å", "Bader_charge_e": -1.28, "shift_from_the_mean_eV": -0.24}, {"share": 0.25, "neighbours": "1 Ga at 1.94 Å and 3 In at 2.21 to 2.23 Å", "Bader_charge_e": -1.3, "shift_from_the_mean_eV": -0.1}], "shift_in_r²SCAN_in_a_cell_of_336_sites_eV": 0.78}, {"line": "O 1s", "atom": "O6", "which": "of the O at and around the defect, the one with the largest initial-state shift, which is on or near a site of its own, 2.2 Å from the nearest part of the defect", "neighbours_in_r²SCAN": "2 Ga at 1.91 Å, 1 Zn at 2.02 Å and 1 Al at 2.24 Å", "Bader_charge_in_r²SCAN_e": -1.34, "against": "the line of O on the same kind of site in the perfect crystal", "shift_eV": {"r²SCAN": 0.79, "HSE06": 0.82, "PBEsol": 0.76}, "shift_from_the_mean_line_of_all_its_sites_eV": {"r²SCAN": 1.06, "HSE06": 1.09, "PBEsol": 1.03}, "agreement_between_methods": "The three methods agree on the sign. They span 0.06 eV, or 8% of their mean size.", "parts_in_r²SCAN_eV": {"initial_state": 0.77, "screening": 0.02}, "alignment_and_images_included_in_r²SCAN_eV": 0.3, "reference_sites_in_r²SCAN": [{"share": 0.25, "neighbours": "2 Ga at 1.88 to 2.15 Å and 2 Zn at 1.97 to 1.98 Å", "Bader_charge_e": -1.3, "shift_from_the_mean_eV": 0.07}, {"is_this_atom's": true, "share": 0.25, "neighbours": "2 Ga at 1.89 to 1.90 Å and 2 Zn at 1.99 to 2.34 Å", "Bader_charge_e": -1.3, "shift_from_the_mean_eV": 0.27}, {"share": 0.25, "neighbours": "1 Zn at 1.98 Å and 3 In at 2.15 to 2.17 Å", "Bader_charge_e": -1.28, "shift_from_the_mean_eV": -0.24}, {"share": 0.25, "neighbours": "1 Ga at 1.94 Å and 3 In at 2.21 to 2.23 Å", "Bader_charge_e": -1.3, "shift_from_the_mean_eV": -0.1}], "shift_in_r²SCAN_in_a_cell_of_336_sites_eV": 0.8}], "structure_in_r²SCAN": {"shape": "One Al lies on a 5-fold site of Zn, with 5 O at 1.79 to 2.24 Å.", "largest_force_eV_per_Å": 0.03, "triplet_above_the_closed_shell_at_this_structure_and_k_point_eV": 2.59, "nearest_and_most_shifted_atoms": {"columns": "atom, x, y and z (Å from the defect's middle), Bader charge (e), and initial-state shift (eV; Al 2p, Ga 2p, In 3d, O 1s and Zn 2p) from its own site in the perfect crystal, or for one of the defect's own atoms from its reference", "rows": ["Al1 0.000 0.000 0.000 +2.50 +0.56", "O2 0.045 1.772 0.254 -1.45 +0.38", "O3 1.557 -0.847 0.261 -1.45 +0.38", "O4 -1.566 -0.907 0.245 -1.44 +0.59", "O5 -0.039 -0.022 -1.835 -1.42 +0.37", "O6 0.059 0.037 2.240 -1.34 +0.77", "Ga7 1.630 2.829 0.100 +1.94 +0.38", "Ga8 1.646 -0.933 2.663 +1.91 +0.53", "Ga9 3.266 0.000 0.103 +1.94 +0.38", "Ga10 0.014 1.895 2.668 +1.91 +0.53", "Zn11 1.630 -2.848 0.027 +1.34 +0.35", "Zn12 -1.653 2.836 0.026 +1.34 +0.35", "Zn13 -1.645 -0.946 2.691 +1.32 +0.47", "Ga14 -1.663 -2.864 0.098 +1.93 +0.43", "Ga15 -3.313 -0.011 0.098 +1.93 +0.43", "In16 1.642 -0.965 -2.938 +1.94 +0.30", "O17 3.214 -0.040 2.218 -1.30 +0.49", "O18 1.570 2.808 2.220 -1.30 +0.50", "O19 -1.556 2.857 2.321 -1.30 +0.45"]}, "references": {"Al_Ga(0)": "One Al lies on a 5-fold site of Ga, with 5 O at 1.80 to 2.08 Å."}, "primitive_cell_Å": ["6.6346 0.0248 0.0275", "-1.6479 2.8543 0.0000", "1.6985 0.9806 8.6074"], "supercell_matrix": [[-2, -3, 1], [0, 3, -1], [-1, -3, -1]], "nearest_image_Å": 13.2}, "run_times": ["r²SCAN relaxation in VASP, with core levels and a triplet's single point, 2 runs (168 atoms): 3,347 to 3,352 s each on 16 vCPUs (AMD EPYC).", "r²SCAN relaxation of the perfect cell in VASP, with core levels (168 atoms): 1,183 s on 16 vCPUs (AMD EPYC).", "r²SCAN single point in VASP, and its Bader charges in critic2, 3 runs (168 atoms): 760 to 876 s each on 16 vCPUs (AMD EPYC).", "r²SCAN single points without a core hole and with each, in VASP, from a semilocal warm-up, 3 runs (168 atoms): 1,839 to 2,516 s each on 16 vCPUs (AMD EPYC).", "HSE06 single point without a core hole, in VASP, from a semilocal warm-up, 3 runs (168 atoms): 3,777 to 4,403 s each on 16 vCPUs (AMD EPYC).", "HSE06 single point with a core hole, in VASP, from a semilocal warm-up, 8 runs (168 atoms): 2,658 to 4,521 s each on 16 vCPUs (AMD EPYC, Intel Xeon).", "PBEsol single points without a core hole and with each, in VASP, from a semilocal warm-up, 3 runs (168 atoms): 875 to 3,202 s each on 16 vCPUs (AMD EPYC).", "PBEsol single point without a core hole, in VASP, from a semilocal warm-up (168 atoms): 293 s on 16 vCPUs (AMD EPYC).", "r²SCAN relaxation in VASP, with core levels and a triplet's single point, 2 runs (336 atoms): 4,466 to 6,665 s each on 32 vCPUs (AMD EPYC, Intel Xeon).", "r²SCAN relaxation of the perfect cell in VASP, with core levels (336 atoms): 3,218 s on 32 vCPUs (AMD EPYC).", "r²SCAN single points without a core hole and with each, in VASP, from a semilocal warm-up, 3 runs (336 atoms): 6,214 to 11,448 s each on 32 vCPUs (AMD EPYC, Intel Xeon)."]}